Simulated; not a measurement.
{"step": "H in the O vacancy + H on a nearby anion → the vacancy + H₂, in a cell of charge +2", "site": "a vacancy of O", "place": "2.0 Å into the amorphous Al₂O₃ from interface 2, amorphous InGaZnO₄ over amorphous Al₂O₃", "stack": "amorphous Al₂O₃ on amorphous InGaZnO₄", "series": ["the reactions of one O vacancy (at O73, a vacancy of O) in a stack of amorphous Al₂O₃ on amorphous InGaZnO₄, by the reagent", "the step H in the O vacancy + H on a nearby anion → the vacancy + H₂, in a cell of charge +2, at the O vacancy of amorphous Al₂O₃ in a stack of amorphous Al₂O₃ on amorphous InGaZnO₄, by its depth at interface 2, amorphous InGaZnO₄ over amorphous Al₂O₃", "H in the O vacancy + H on a nearby anion → the vacancy + H₂, in a cell of charge +2, at the vacancy that O73 leaves in a stack of amorphous Al₂O₃ on amorphous InGa₃Zn₂O₈, and in stacks made from the same glass, by the channel's share of In among In and Ga"], "model": "The clean cell has 270 atoms and is 11.0 × 11.0 Å in the plane. It repeats 14 Å of amorphous InGaZnO₄ and 11 Å of amorphous Al₂O₃, with no vacuum. The periodic stack has 14 Å of amorphous InGaZnO₄ and 11 Å of amorphous Al₂O₃, with two abrupt interfaces and no hydrogen. Both glasses were melted and quenched together, with walls to keep their cations from mixing, on the learned potential NEP89, and then annealed on the learned potential PET-MAD, while a restraint kept the layers from polarising along the normal. This one was chosen from 8 that r²SCAN relaxed, by their energies, gaps, built-in fields and odd coordinations. r²SCAN aged it by keeping whichever of 630 local disturbances lowered it, and relaxed its atoms and its period at a fixed area. The disorder of so small a cell leaves a built-in field of about 0.4 V/nm in the amorphous InGaZnO₄, in r²SCAN. It is one model of many possible local structures.", "method": "Plane-wave PAW DFT in our DFT code, with waves that fade out about a cutoff of 510 eV and end at 561, the one k-point (¼, ¼, ¼) and 0.01 eV of Gaussian smearing. A model of springs sketched routes for this step, with its possible partners and the sides from which they meet. A learned potential followed those, and proposed 4 routes. The meta-GGA r²SCAN took a single point at each one's top, and relaxed the ends of each, with all atoms free in a fixed lattice. It ran a climbing-image nudged elastic band of five inner images on 2 of them, and the one with about the lowest top is given, with a preference for the named bonds and for low ends. The screened hybrid HSE06 then relaxed that route's ends and band again. The values in the double range-separated hybrid HISS are single points on HSE06's structures. A charge's periodic images are removed by this study's own solution of Komsa and Pasquarello's model for layered dielectrics. A band edge is the bulk's in the same functional, lined up by the potential in its layer. Every functional's start, top and end were solved with a search for lower electronic states. This is one step at one site of one model, and another mechanism can be lower. The energies have no vibrations, tunnelling or temperature.", "known_errors": "Against 10 measured activation energies of H₂'s reaction with dangling bonds and of the H's loss, with zero-point terms, HSE06 was 0.35 eV off on average (16% of their size). That missed our marks, but beat predicting no change between like cases. The others' mean misses were: HISS 0.36 eV (17%), r²SCAN 0.39 eV (18%). At the Si and Ge of a channel, its barriers counted from H₂ in the gas were on average 0.33 eV too low (21%), and its energies to free an H atom 0.48 eV too high (18%). Some of the measured barriers count from H₂ dissolved in the oxide, which could move that first error by 0.1 eV (6%) either way. Those are all in Si, SiGe, SiC or SiO₂, and no other material's, passivant's or step's energy was checked. In 162 cases drawn at random, a wider search from another seed found a top over 0.1 eV lower in r²SCAN for 11, by up to 1.05 eV (65% of its barrier). In 124 cases, VASP's r²SCAN barrier on the same structures differed by 0.01 eV on average (0.9%).", "notes": ["In HSE06 and r²SCAN an atom over 5 Å away moves by over 0.4 Å between the ends, so the energies may include a change in the stack itself.", "In r²SCAN the program warned that an end may lie above its minimum, which would make the barrier from it too low.", "In r²SCAN another route's start, with the reactants placed otherwise, lies 0.40 eV under this one's, so the barrier from there is that much higher.", "The two paths differ in whether In22–O65, In39–O72 and In21–O72 change, so some of the functionals' spread may come from that."], "conventions": "The reaction energy is the end's less the start's. Each is this route's own local minimum, with the reactants or the products side by side, and their lowest form can lie well under it. Atoms keep their numbers in the clean stack, but for added ones and the site's own H, which follow those, and z runs across the layers. Each near atom is given in one periodic image, so a bond may cross the cell's edge. An IAO charge is an atom's charge in our DFT code's intrinsic atomic orbitals. This thin cell's gap is wider than the bulk's, so it can hold a carrier on atoms that it would leave in a thick layer.", "bonds_in_HSE06": {"broken": ["In22–O65", "In39–O72", "Zn46–O92", "O97–Al187", "Al160–H271", "Al165–O222", "O255–H272"], "formed": ["In21–O72", "In39–O117", "O97–Al160", "Al161–O255", "Al187–O249", "H271–H272"]}, "barrier_eV": {"HSE06": 0.3, "HISS": 0.39, "r²SCAN": 0.21}, "reverse_barrier_eV": {"HSE06": 0.75, "HISS": 0.84, "r²SCAN": 0.75}, "reaction_energy_eV": {"HSE06": -0.45, "HISS": -0.45, "r²SCAN": -0.54}, "agreement_of_the_functionals": {"spread_of_the_barrier": "0.18 eV, or 60% of HSE06's barrier", "all_give_the_reaction_energy_one_sign": true}, "paths": {"HSE06": {"distance_along_it_angstrom": [0.0, 0.82, 1.6, 2.3, 3.25, 4.33, 5.26], "uncorrected_energy_eV": [0.0, 0.03, 0.04, 0.34, 0.25, -0.33, -0.4], "lengths_angstrom": {"In21–O72": [2.7, 2.45, 2.38, 2.38, 2.37, 2.37, 2.37], "In22–O65": [2.46, 2.64, 2.99, 3.07, 3.1, 3.09, 2.9], "In39–O72": [2.41, 2.95, 3.18, 3.22, 3.22, 3.22, 3.14], "In39–O117": [3.11, 2.55, 2.29, 2.26, 2.25, 2.25, 2.32], "Zn46–O92": [2.18, 2.19, 2.2, 2.21, 2.22, 2.47, 2.81], "O97–Al160": [3.35, 3.35, 3.35, 3.22, 2.87, 1.9, 1.85], "O97–Al187": [1.98, 1.98, 1.97, 2.01, 2.2, 2.92, 2.98], "Al160–H271": [1.62, 1.62, 1.62, 1.76, 2.08, 2.78, 3.11], "Al161–O255": [2.88, 2.87, 2.87, 2.56, 2.12, 2.11, 2.12], "Al165–O222": [2.1, 2.1, 2.1, 2.15, 2.3, 2.56, 2.57], "Al166–H271": [3.08, 3.07, 3.06, 3.09, 3.09, 2.98, 2.82], "Al187–O249": [2.39, 2.39, 2.39, 2.28, 2.07, 1.87, 1.87], "O255–H272": [1.01, 1.02, 1.02, 1.47, 2.1, 2.22, 2.31], "H271–H272": [1.29, 1.28, 1.28, 0.85, 0.76, 0.75, 0.75]}}, "r²SCAN": {"distance_along_it_angstrom": [0.0, 0.84, 1.51, 2.27, 2.93, 3.56, 4.33], "uncorrected_energy_eV": [0.0, -0.01, 0.22, 0.15, 0.04, -0.43, -0.5], "lengths_angstrom": {"In39–O117": [2.98, 2.41, 2.36, 2.33, 2.32, 2.32, 2.31], "Zn46–O92": [2.16, 2.17, 2.18, 2.18, 2.23, 2.4, 2.74], "O97–Al160": [3.35, 3.35, 3.22, 3.04, 2.43, 1.91, 1.86], "O97–Al187": [1.98, 1.97, 2.01, 2.08, 2.57, 2.93, 2.99], "Al160–H271": [1.62, 1.62, 1.77, 2.0, 2.38, 2.76, 3.11], "Al161–O255": [2.86, 2.86, 2.55, 2.17, 2.11, 2.12, 2.12], "Al165–O222": [2.11, 2.11, 2.15, 2.23, 2.4, 2.56, 2.58], "Al166–H271": [3.07, 3.06, 3.07, 3.04, 3.05, 2.98, 2.83], "Al187–O249": [2.4, 2.41, 2.3, 2.18, 1.94, 1.87, 1.87], "O255–H272": [1.03, 1.03, 1.48, 2.02, 2.16, 2.22, 2.32], "H271–H272": [1.26, 1.25, 0.85, 0.77, 0.75, 0.74, 0.75]}}}, "hydrogen's_vibrations_in_r²SCAN": {"moving_atoms_with_all_others_held": ["H271", "H272"], "harmonic_modes_per_cm": {"start": [617, 914, 1126, 1293, 1753, 2475], "top": [275, 467, 959, 1097, 1452, 2788], "end": [176, 354, 406, 457, 517, 4341]}, "note": "The top's unstable mode needs atoms that are held here, so it isn't among these, and the top's zero-point term keeps a mode too many.", "zero_point_energy_to_add_eV": {"barrier": {"H": -0.071, "D": -0.05}, "reverse_barrier": {"H": 0.049, "D": 0.035}, "reaction_energy": {"H": -0.12, "D": -0.085}}}, "rates": {"about": "Estimates as (kT/h) exp(−barrier/kT), with any zero-point term above, and with no entropy or tunnelling. They are for atoms that already lie as at that end, so the supply of a reactant isn't in them. A barrier under 0.15 eV has none, nor has a path with no top between its ends, or an end that is held or that lies over a dip. The isotope ratio is from the harmonic partition functions of the modes above. An error of 0.1 eV is a factor of 18 at 125 °C, and of 6 at 400 °C.", "forward at 125 °C": {"log10_per_second": {"HSE06": 10.0, "HISS": 8.9}, "spread_in_decades": 1.1, "rate_over_that_with_D_for_every_moving_H": 1.4}, "forward at 400 °C": {"log10_per_second": {"HSE06": 11.4, "HISS": 10.8}, "spread_in_decades": 0.6, "rate_over_that_with_D_for_every_moving_H": 1.1}, "reverse at 125 °C": {"log10_per_second": {"HSE06": 2.8, "HISS": 1.7, "r²SCAN": 2.8}, "spread_in_decades": 1.1, "rate_over_that_with_D_for_every_moving_H": 1.0}, "reverse at 400 °C": {"log10_per_second": {"HSE06": 7.2, "HISS": 6.5, "r²SCAN": 7.2}, "spread_in_decades": 0.7, "rate_over_that_with_D_for_every_moving_H": 1.2}}, "electrons_in_HSE06": {"gap of amorphous InGaZnO₄, eV": 2.62, "start": {"iao_charges": {"H271": -0.26, "H272": 0.36, "Al160": 1.2, "Al166": 1.35, "O255": -0.78}}, "top": {"iao_charges": {"H271": -0.1, "H272": 0.21, "Al160": 1.33, "Al166": 1.34, "O255": -0.87}}, "end": {"iao_charges": {"H271": 0.01, "H272": 0.03, "Al160": 1.36, "Al166": 1.34, "O255": -0.88}}}, "ends_in_HSE06": {"start": [{"atom": "H271", "bonds_angstrom": {"Al160": 1.618}}, {"atom": "H272", "bonds_angstrom": {"O255": 1.013}}, {"atom": "Al160", "bonds_angstrom": {"H271": 1.618, "O194": 1.766, "O244": 1.767, "O89": 1.78}, "bond_angles_degrees": [99.7, 108.3, 108.7, 109.5, 111.4, 118.4]}, {"atom": "Al166", "bonds_angstrom": {"O209": 1.71, "O139": 1.725, "O208": 1.758, "O108": 1.924}, "bond_angles_degrees": [86.6, 98.5, 111.4, 111.5, 122.8, 124.2]}, {"atom": "O255", "bonds_angstrom": {"H272": 1.013, "Al191": 1.802, "Al175": 1.837}, "bond_angles_degrees": [106.4, 111.4, 131.0]}], "end": [{"atom": "H271", "bonds_angstrom": {"H272": 0.746}}, {"atom": "H272", "bonds_angstrom": {"H271": 0.746}}, {"atom": "Al160", "bonds_angstrom": {"O244": 1.776, "O194": 1.788, "O89": 1.791, "O97": 1.852}, "bond_angles_degrees": [92.1, 92.7, 105.3, 113.0, 120.0, 130.8]}, {"atom": "Al166", "bonds_angstrom": {"O209": 1.703, "O139": 1.726, "O208": 1.764, "O108": 1.914}, "bond_angles_degrees": [87.9, 98.8, 112.3, 112.7, 119.8, 122.8]}, {"atom": "O255", "bonds_angstrom": {"Al191": 1.772, "Al175": 1.819, "Al161": 2.124}, "bond_angles_degrees": [114.6, 119.5, 122.5]}]}, "near_atoms_in_HSE06_angstrom": {"start": {"H272": [-0.38, -0.25, -0.25], "H271": [0.33, 0.53, 0.49], "O255": [-0.87, -0.93, -0.82], "Al160": [1.82, -0.01, 0.8], "Al191": [-0.88, -2.46, 0.13], "O244": [2.41, -0.89, -0.62], "Al175": [-2.16, -0.14, -1.86], "O217": [1.09, 0.65, -2.54], "Al161": [1.64, -1.06, -2.23], "O139": [-1.33, 2.43, -0.87], "O118": [-0.84, -2.23, 1.85], "O89": [1.74, -1.1, 2.2], "Al151": [-0.07, 2.06, -2.16], "O194": [2.61, 1.52, 1.22], "O135": [0.66, 1.49, 3.11], "O125": [-1.45, 1.03, -2.95], "O123": [-3.36, 0.67, -0.9], "Al166": [-1.07, 3.27, 0.62], "Al181": [1.59, 2.61, 2.2], "O71": [1.04, -2.77, -2.39], "Ga5": [0.72, -0.33, 3.81], "O209": [-2.12, 2.71, 1.84], "O208": [0.51, 3.68, 1.26], "O235": [-2.33, -3.28, -0.36], "O223": [-3.04, -1.51, -2.52], "Al142": [-3.38, 2.55, -1.2], "Al165": [4.2, -1.56, -0.5], "Al177": [4.33, 1.83, 0.84], "O222": [4.84, 0.34, 0.1], "Ga9": [3.39, -1.93, 3.1], "O97": [4.34, -2.13, 1.4], "O92": [2.53, -3.74, 2.3], "O108": [-1.13, 5.07, -0.05], "Al187": [3.73, -3.97, 0.99], "Al185": [0.53, 5.49, 0.81], "O249": [2.16, 5.5, 0.04], "Zn46": [2.0, -5.48, 3.51], "O65": [0.84, -5.38, 5.09], "In22": [2.44, 5.24, 6.92], "In21": [3.74, 2.57, 9.31], "O117": [5.2, -4.55, -10.12], "O72": [5.21, 3.41, 11.41], "In39": [4.45, 5.27, 12.74]}, "top, those over 0.1 Å from the start": {"H272": [0.0, 0.0, 0.0], "O255": [-0.69, -0.92, -0.91], "Al160": [1.95, -0.04, 0.8], "Al191": [-0.84, -2.38, 0.07], "Al175": [-2.06, -0.16, -1.8], "Al161": [1.51, -1.03, -2.22], "Zn46": [1.89, -5.5, 3.44], "O65": [0.64, -5.34, 4.91], "In22": [2.68, 5.26, 7.17], "In21": [3.86, 2.56, 9.43], "O117": [5.15, -4.63, -10.4], "O72": [5.28, 3.25, 11.21], "In39": [4.42, 5.59, 13.25]}, "end, those over 0.1 Å from the start": {"H272": [-0.22, 0.59, 0.47], "H271": [-0.1, 0.71, 1.2], "O255": [-0.54, -1.03, -1.14], "Al160": [2.82, -0.32, 0.95], "Al191": [-0.76, -2.35, 0.02], "O244": [2.48, -0.99, -0.66], "Al175": [-2.0, -0.21, -1.85], "O217": [1.07, 0.75, -2.49], "Al161": [1.36, -0.99, -2.08], "O118": [-0.75, -2.2, 1.77], "O194": [2.75, 1.45, 1.22], "O123": [-3.26, 0.62, -0.91], "Al181": [1.66, 2.55, 2.11], "Ga5": [0.82, -0.25, 3.76], "O235": [-2.29, -3.18, -0.35], "Al165": [4.22, -1.83, -0.7], "Al177": [4.45, 1.96, 0.82], "O222": [4.92, 0.54, 0.03], "Ga9": [3.38, -2.08, 3.16], "O97": [4.17, -1.54, 1.28], "O92": [2.63, -3.61, 2.12], "Al187": [3.53, -4.41, 0.83], "Zn46": [1.69, -5.81, 3.58], "O65": [0.63, -5.37, 5.05], "In22": [2.6, 5.21, 7.14], "In21": [3.86, 2.55, 9.45], "O117": [5.16, -4.63, -10.39], "O72": [5.26, 3.23, 11.23], "In39": [4.46, 5.56, 13.18]}}, "other_routes_in_r²SCAN": ["Its top lies 0.16 eV over the given one's."], "run_times": ["r²SCAN relaxation in our DFT code (270 atoms): 71 s on 16 vCPUs (AMD EPYC).", "r²SCAN single point with a search for lower states in our DFT code, 4 runs (270 to 271 atoms): 123 to 283 s each on 16 vCPUs (AMD EPYC, Intel Xeon).", "sketches of the reaction's routes from a model of springs: 5 s on 2 vCPUs (AMD EPYC).", "searches for saddles and their ends with a learned potential, and not DFT (271 atoms): 113 s on one shared H100.", "r²SCAN single point in our DFT code, 4 runs (271 atoms): 48 to 123 s each on 16 vCPUs (AMD EPYC, Intel Xeon).", "r²SCAN relaxation of a reaction's end in our DFT code, 8 runs (271 atoms): 109 to 418 s each on 16 vCPUs (AMD EPYC, Intel Xeon).", "r²SCAN elastic band in our DFT code, 2 runs (271 atoms): 704 to 1,394 s each on 16 vCPUs (AMD EPYC, Intel Xeon).", "HSE06 relaxation in our DFT code (270 atoms): 19 s on one H200.", "HSE06 single point with a search for lower states in our DFT code, 4 runs (270 to 271 atoms): 34 to 48 s each on one H200.", "HSE06 relaxation of a reaction's end in our DFT code, 2 runs (271 atoms): 15 to 31 s each on one H200.", "HSE06 elastic band in our DFT code (271 atoms): 115 s on one H200.", "HISS single point with a search for lower states in our DFT code, 3 runs (271 atoms): 52 to 82 s each on one H200.", "HISS single point with a search for lower states in our DFT code (270 atoms): 63 s on one H100.", "r²SCAN displacements of hydrogen in our DFT code, 3 runs (271 atoms): 473 to 543 s each on 16 vCPUs (Intel Xeon)."]}